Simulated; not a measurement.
{"formula": "Sc8CoAu2", "space_group": "C2/m", "property": "relaxed structure and formation energy", "method": {"name": "r²SCAN", "program": "our DFT code", "known_error": "On magnetic metals in our tests, it missed measured formation enthalpies by 0.08 eV per atom and volumes by 2% on average. Its competing phases and elements may have used any of our builds. Put on one zero, their energies agreed within 0.13 meV per atom in nine of ten, but about one magnetic run in fifty ended in another state."}, "notes": ["A learned potential took the relaxation's first steps, and DFT finished it. No distortion of lower symmetry was looked for, except any that an order of spins or orbitals brings, so the crystal may be unstable against one.", "The values with spin–orbit coupling rest on a further run, with no atom moved and the spins started along c. All the others leave it out. In our tests on six compounds, our DFT code and VASP differed by 0.01 eV per atom on average in the coupling's effect on the formation energy.", "The hull is built from a list of measured and predicted phases of these elements, in the same method. Most of those were relaxed by a learned potential and then loosely by DFT, which in a few left the potential's cell as it was.", "In our tests the cohesive energies of 22 transition metals missed by 0.4 eV per atom on average, and a compound carries its elements' errors in proportion.", "The states at the Fermi level are averaged over about 0.1 eV.", "A label such as Sc1 counts that element's sites, in the structure's order.", "The formation energy is relative to hcp Sc (ferromagnetic in r²SCAN, unlike the real metal; the moments lower that metal by about 40 meV per Sc atom), ferromagnetic fcc Co (lower in r²SCAN than its usual form) and fcc Au.", "Our list of phases has no other structure of this formula, so none was compared.", "r²SCAN puts the magnetic metals Cr, Fe and Co too low in energy beside many of their compounds, so one that has been made can seem unstable, most of all where that element is among its competing phases. In our tests, the formation energies of CoSb, Co₂P, Zr₂Co, HfCo₂, FeGe, FeSi and Cr₃Si lay about 0.1 to 0.2 eV per atom above measured ones, but those of Pt's alloys with Cr or Fe (CrPt₃, FePt, FePt₃ and Fe₃Pt) lay about as far below.", "r²SCAN can give a metal moments that are too large, or that the real one lacks, and can choose the wrong order."], "values": {"formation_energy_eV_per_atom": -0.435, "energy_above_hull_meV_per_atom": 8, "cohesive_energy_eV_per_atom": 4.42, "band_gap_eV": 0.0, "states_at_fermi_level_per_eV_per_atom": 0.49, "unenhanced_sommerfeld_coefficient_mJ_per_K2_per_mol_of_atoms": 1.16, "density_g_per_cm3": 5.87, "volume_Å3_per_atom": 20.91, "magnetic_order": "ferromagnetic", "kind_of_order_is_decided_in_this_method": true, "net_moment_μB_per_formula_unit": 0.97, "formation_energy_with_spin_orbit_eV_per_atom": -0.458, "band_gap_with_spin_orbit_eV": 0.0, "states_at_fermi_level_with_spin_orbit_per_eV_per_atom": 0.5, "dimensions_of_bonding": 3, "is_polar": false, "nearest_neighbours_Å": {"Sc–Co": 2.64, "Sc–Au": 2.7}, "neighbours": {"Sc1": "1 Co at 2.69 Å, 2 Au at 3.01 Å and 8 Sc at 3.11 to 3.51 Å", "Sc2": "1 Co at 2.64 Å, 3 Au (1 at 2.73 and 2 at 2.99 Å) and 9 Sc at 3.12 to 3.66 Å", "Sc3": "3 Au (1 at 2.70 and 2 at 3.05 Å) and 10 Sc at 3.12 to 3.57 Å", "Sc4": "1 Au at 2.75 Å, 2 Co at 2.83 Å and 8 Sc at 3.02 to 3.53 Å", "Co": "8 Sc (2 at 2.64, 2 at 2.69 and 4 at 2.83 Å) [cube]", "Au": "9 Sc at 2.70 to 3.05 Å"}, "lowest_mixture_of_other_formulas": [{"formula": "Sc2Au", "space_group": "Pnma", "share_of_atoms": 0.545, "formation_energy_eV_per_atom": -0.715, "structure_is_from": "the Materials Project"}, {"formula": "Sc", "share_of_atoms": 0.273}, {"formula": "ScCo", "space_group": "Pm-3m", "share_of_atoms": 0.182, "formation_energy_eV_per_atom": -0.295, "structure_is_from": "the Materials Project"}], "energy_above_that_mixture_meV_per_atom": 8}, "structure": {"cell": {"a": 15.944, "b": 4.794, "c": 6.367, "beta": 109.05}, "sites": [["Sc", "4i", 0.0947, 0, 0.4355], ["Sc", "4i", 0.1593, 0, 0.9581], ["Sc", "4i", 0.3024, 0, 0.7095], ["Sc", "4i", 0.4746, 0, 0.2086], ["Co", "2a", 0, 0, 0], ["Au", "4i", 0.3169, 0, 0.2981]], "relaxed_in": "r²SCAN", "before_relaxation": {"source": "a guess, made by putting other elements into a known structure and scaling its cell", "space_group": "C2/m", "cell": {"a": 15.965, "b": 4.802, "c": 6.316, "beta": 108.84}, "sites": [["Sc", "4i", 0.0929, 0, 0.4371], ["Sc", "4i", 0.1647, 0, 0.9703], ["Sc", "4i", 0.3033, 0, 0.6932], ["Sc", "4i", 0.4707, 0, 0.2071], ["Co", "2a", 0, 0, 0], ["Au", "4i", 0.3179, 0, 0.2925]]}}, "run_times": {"relaxation_and_ground_state": ["The learned potential PET-OMat, first guess at the structure, which DFT may not use (11 atoms): 9 s on 4 vCPUs (AMD EPYC).", "Our DFT code, r²SCAN single point, 2 runs (11 atoms): 23 s (200 k-points, light settings) and 28 s (48 k-points, spin-polarised) on 4 vCPUs (AMD EPYC).", "Our DFT code, r²SCAN single point, 16 runs (spin-polarised): from 15 s (11 atoms, 200 k-points, light settings) to 9.6 min (22 atoms, 256 k-points) on 16 vCPUs (AMD EPYC), summing to 21 min.", "Our DFT code, r²SCAN relaxation, 2 runs (spin-polarised): 42 s (11 atoms, 200 k-points, 6 steps) and 92 s (22 atoms, 100 k-points, 5 steps) on 16 vCPUs (AMD EPYC).", "Our DFT code, r²SCAN single point with band energies (11 atoms, 512 k-points, bands at 338 k-points, spin-polarised): 58 s on 16 vCPUs (AMD EPYC).", "Our DFT code, r²SCAN single point with density of states (11 atoms, 100 k-points, 800-point k-mesh for the density of states, spin-polarised): 20 s on 16 vCPUs (AMD EPYC).", "Our DFT code, r²SCAN+SOC single point with density of states (11 atoms, 100 k-points, 800-point k-mesh for the density of states): 95 s on 16 vCPUs (AMD EPYC).", "Together these used 7.0 vCPU-hours."]}}